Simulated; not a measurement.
{"formula": "LaCe2Pd4Ge2Si2", "space_group": "Immm", "property": "orbital make-up of the electronic states", "method": {"name": "r²SCAN, with Löwdin's projections of the states", "program": "our DFT code", "known_error": "In our tests on 61 crystals, our DFT code and VASP agreed within 0.05 eV on a centre and 1 point on a share nine times in ten, but another choice of orbitals often changes a share by 10 to 60% of itself, and typically moves a centre by 0.1 eV, or by 0.3 for an early metal's d and 0.7 for a metal's p."}, "notes": ["Our DFT code projects the states on free atoms' orbitals, made orthogonal by Löwdin's method, and our own script averages over energy, so counts and shares are approximate.", "A shell's centre is the mean energy of the middle 80% of its filled states, over all its element's atoms, and its marks are the means around their 10% and 90% points. Its count includes its share of the bonds, so a formally empty shell has one too.", "Energies are from the Fermi level, and states are counted down to −12 eV, or −17 for La 5d, Ce 5d, Ge 4s, Ge 4p and Si 3p. A shell may have gaps between its marks, so its centre is a mean and needn't be a level. Weight in a distant band can pull a mark far out, and the centre too.", "Densities of states are of both spins, and are converged to about 5%, except beside narrow peaks and in dips. Those at the Fermi level are averaged over about 0.1 eV, so beside a steep edge they take in its tail.", "The rest of the states lies in shells that aren't named, such as most elements' outer s, or in no orbital, as between the atoms. Most metals' empty p shells aren't projected on, so their neighbours' counts and shares take in part of that weight.", "The d shells of La and Ce are wide enough to take in part of the neighbours' states, so their weight in the filled states and at the Fermi level can be too high.", "The f shell of La is empty in the free atom, so its count is mixed in from other states, and its weight in the filled states and at the Fermi level depends much on the projection.", "These states are calculated without spin–orbit coupling, which would split Ce 4f.", "The remaining notes are on the crystal's structure and ground state.", "r²SCAN leaves the 4f electron of trivalent Ce at the Fermi level, which can make an insulator a metal. A partly filled 4f shell has several states in r²SCAN, and a calculation can end in one that is up to 0.1 eV per atom above the lowest.", "r²SCAN can give a metal moments that are too large, or that the real one lacks, and can choose the wrong order."], "caution": "The crystal's structure or ground state is in some doubt; see the notes after the results.", "values": {"filled_shells": {"La 5d": {"electrons_per_atom": 2.0, "centre_eV": -2.35, "lower_mark_eV": -7.5, "upper_mark_eV": -0.3}, "La 4f": {"electrons_per_atom": 0.2, "centre_eV": -1.58, "lower_mark_eV": -4.9, "upper_mark_eV": -0.2}, "Ce 5d": {"electrons_per_atom": 2.1, "centre_eV": -2.48, "lower_mark_eV": -7.0, "upper_mark_eV": -0.3}, "Ce 4f": {"electrons_per_atom": 1.1, "centre_eV": -0.38, "lower_mark_eV": -1.9, "upper_mark_eV": -0.1}, "Pd 4d": {"electrons_per_atom": 9.2, "centre_eV": -3.72, "lower_mark_eV": -5.2, "upper_mark_eV": -2.2}, "Ge 4s": {"electrons_per_atom": 1.3, "centre_eV": -8.53, "lower_mark_eV": -9.8, "upper_mark_eV": -4.4}, "Ge 4p": {"electrons_per_atom": 2.9, "centre_eV": -2.36, "lower_mark_eV": -5.2, "upper_mark_eV": -0.5}, "Si 3p": {"electrons_per_atom": 2.8, "centre_eV": -3.28, "lower_mark_eV": -5.5, "upper_mark_eV": -0.5}}, "states_at_the_fermi_level_per_eV_per_atom": 0.68, "mean_states_per_eV_per_atom_in_ranges_from_the_fermi_level": {"−1.5 to 0 eV": 0.7, "−0.3 to 0 eV": 0.85, "0 to 0.3 eV": 0.65, "0 to 1.5 eV": 1.28}, "shares_at_the_fermi_level_percent": {"Ce 4f": 23, "Ce 5d": 20, "Pd 4d": 14, "Si 3p": 14, "Ge 4p": 13, "La 5d": 8, "La 4f": 1, "the rest": 7}, "states_at_the_fermi_level_per_eV_per_atom_of_its_element": {"La 5d": 0.64, "La 4f": 0.066, "Ce 5d": 0.74, "Ce 4f": 0.86, "Pd 4d": 0.26, "Ge 4s": 0.016, "Ge 4p": 0.47, "Si 3p": 0.53}}, "structure": {"cell": {"a": 4.202, "b": 4.328, "c": 24.771}, "sites": [["La", "2a", 0, 0, 0], ["Ce", "4j", 0.5, 0, 0.3519], ["Pd", "4i", 0, 0, 0.2491], ["Pd", "4j", 0.5, 0, 0.1028], ["Ge", "4i", 0, 0, 0.4488], ["Si", "4j", 0.5, 0, 0.1996]], "relaxed_in": "r²SCAN", "starting_structure": "a calculated one from the Open Quantum Materials Database"}, "ground_state": {"method": "r²SCAN", "program": "our DFT code", "energy_above_hull_meV_per_atom": 4, "magnetic_order": "antiferromagnetic", "kind_of_order_is_decided_in_this_method": false}, "notes_on_the_results": {"notes": ["Within 1.5 eV of the Fermi level the density of states, per eV and atom and averaged over about 0.1 eV, is highest (4.27) at the upper end of that range. Within 1.5 eV of the Fermi level it is lowest (0.45) at −1.45 eV.", "The remaining notes are on the crystal's structure and ground state.", "The magnetic order is undecided, since the lowest states are too close to rank with confidence."]}, "run_times": {"this_property": ["Our DFT code, r²SCAN single point with density of states (22 atoms, 216 k-points, 720-point k-mesh for the density of states, spin-polarised): 2.6 min on 16 vCPUs (AMD EPYC)."]}}